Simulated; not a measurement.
{"formula": "ScMg2CSb", "space_group": "P4/mmm", "property": "Mössbauer parameters", "of": {"nucleus": "121Sb"}, "method": {"name": "r²SCAN", "program": "dft", "known_error": "In our tests its isomer shifts missed 16 measured ones by 0.5 mm/s on average, and its quadrupole couplings missed 83 measured ones of various elements, three of them Sb's, by 10% in the median."}, "notes": ["The parameters are for atoms at rest. Velocities are for the γ ray of 37.13 keV. The coupling is eQVzz, for the ground level's tabulated quadrupole moment Q of −543 mb (Stone, IAEA, INDC(NDS)-0833, 2021).", "The isomer shift is against InSb, from the density at the nucleus by a straight line that is fitted to the measured shifts of 16 sites. In our tests that line put InSb itself at +0.47 mm/s, and not at zero. How well it ranks similar crystals hasn't been tested.", "Spin–orbit coupling is left out, which can move the gradients at and beside Sb. In our tests it moved some heavy elements' by next to nothing, and Bi's in Bi₂Se₃ by over half."], "caution": "Some of these results are doubtful; see the notes after them.", "values": {"sites": {"Sb": {"isomer_shift_mm_per_s": 1.31, "quadrupole_coupling_mm_per_s": 1.45, "Vzz_1e21_V_per_m2": -3.3, "asymmetry": 0, "Vzz_axis": "along c"}}}, "structure": {"cell": {"a": 4.393, "c": 4.589}, "sites": [["Sc", "1a", 0, 0, 0], ["Mg", "2e", 0, 0.5, 0.5], ["C", "1b", 0, 0, 0.5], ["Sb", "1c", 0.5, 0.5, 0]], "relaxed_in": "r²SCAN", "starting_structure": "a calculated one from the Alexandria database"}, "ground_state": {"method": "r²SCAN", "program": "dft", "energy_above_hull_meV_per_atom": 0, "magnetic_order": "none"}, "notes_on_the_results": {"notes": ["At Sb, a coarser mesh of k-points changes the quadrupole coupling by 0.09 mm/s.", "By Löwdin's projections, Sb's valence shell holds 1.71 s and 4.54 p electrons, of which the p orbital along the axis of Vzz holds 1.62 electrons, and the two across it 1.46 each on average. These counts move charge from anions to cations, so they compare only between sites with like neighbours, and to about 0.03 electron. In our tests an imbalance of under 0.2 electron followed the gradient poorly. In a few test crystals an s electron was worth about −19 mm/s of shift, and a p electron +1."]}, "run_times": {"this_property": ["r²SCAN single point with electric field gradients, 2 runs (5 atoms): 13 s (2,000 k-points) and 20 s (4,394 k-points) on 4 vCPUs (AMD EPYC).", "r²SCAN single point (5 atoms, 972 k-points): 11 s on 4 vCPUs (AMD EPYC).", "Together these used 2.9 vCPU-minutes."]}}